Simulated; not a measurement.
{"formula": "Fe6NiPt", "space_group": "Cmmm", "property": "orbital make-up of the electronic states", "method": {"name": "r²SCAN, with Löwdin's projections of the states", "program": "our DFT code", "known_error": "In our tests on 61 crystals, our DFT code and VASP agreed within 0.05 eV on a centre and 1 point on a share nine times in ten, but another choice of orbitals often changes a share by 10 to 60% of itself, and typically moves a centre by 0.1 eV, or by 0.3 for an early metal's d and 0.7 for a metal's p."}, "notes": ["Our DFT code projects the states on free atoms' orbitals, made orthogonal by Löwdin's method, and our own script averages over energy, so counts and shares are approximate.", "A shell's centre is the mean energy of the middle 80% of its filled states, over all its element's atoms, and its marks are the means around their 10% and 90% points. Its count includes its share of the bonds, so a formally empty shell has one too.", "Energies are from the Fermi level, and states are counted down to −12 eV. A shell may have gaps between its marks, so its centre is a mean and needn't be a level. Weight in a distant band can pull a mark far out, and the centre too.", "Densities of states are of both spins, and are converged to about 5%, except beside narrow peaks and in dips. Those at the Fermi level are averaged over about 0.1 eV, so beside a steep edge they take in its tail.", "The rest of the states lies in shells that aren't named, such as most elements' outer s, or in no orbital, as between the atoms. Most metals' empty p shells aren't projected on, so their neighbours' counts and shares take in part of that weight.", "These states are calculated without spin–orbit coupling, which would split Pt 5d.", "The remaining notes are on the crystal's structure and ground state.", "r²SCAN puts the magnetic metals Cr, Fe and Co too low in energy beside many of their compounds, so one that has been made can seem unstable, most of all where that element is among its competing phases.", "r²SCAN can give a metal moments that are too large, or that the real one lacks, and can choose the wrong order."], "structure": {"cell": {"a": 5.998, "b": 8.136, "c": 4.044}, "sites": [["Fe", "4e", 0.25, 0.25, 0], ["Fe", "4h", 0.2369, 0, 0.5], ["Fe", "4j", 0, 0.2495, 0.5], ["Ni", "2a", 0, 0, 0], ["Pt", "2b", 0.5, 0, 0]], "relaxed_in": "r²SCAN", "starting_structure": "a calculated one from the Alexandria database"}, "values": {"filled_shells": {"Fe 3d": {"electrons_per_atom": 6.7, "centre_eV": -2.95, "lower_mark_eV": -5.2, "upper_mark_eV": -1.0}, "Ni 3d": {"electrons_per_atom": 8.8, "centre_eV": -2.84, "lower_mark_eV": -4.6, "upper_mark_eV": -1.5}, "Pt 5d": {"electrons_per_atom": 9.0, "centre_eV": -4.58, "lower_mark_eV": -6.2, "upper_mark_eV": -2.0}}, "states_at_the_fermi_level_per_eV_per_atom": 0.54, "mean_states_per_eV_per_atom_in_ranges_from_the_fermi_level": {"−1.5 to 0 eV": 0.84, "−0.3 to 0 eV": 0.55, "0 to 0.3 eV": 0.82, "0 to 1.5 eV": 0.82}, "shares_at_the_fermi_level_percent": {"Fe 3d": 54, "Ni 3d": 20, "Pt 5d": 5, "the rest": 20}, "states_at_the_fermi_level_per_eV_per_atom_of_its_element": {"Fe 3d": 0.39, "Ni 3d": 0.87, "Pt 5d": 0.22}}, "ground_state": {"method": "r²SCAN", "program": "our DFT code", "energy_above_hull_meV_per_atom": 44, "magnetic_order": "ferromagnetic"}, "notes_on_the_results": {"notes": ["Within 1.5 eV of the Fermi level the density of states, per eV and atom and averaged over about 0.1 eV, is highest (1.29) at −1.25 eV. Within 1.5 eV of the Fermi level it is lowest (0.51) at −0.05 eV."]}, "run_times": {"this_property": ["Our DFT code, r²SCAN single point with density of states (8 atoms, 576 k-points, 3,136-point k-mesh for the density of states, spin-polarised): 59 s on 16 vCPUs (AMD EPYC)."]}}